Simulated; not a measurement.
{"formula": "RbGdFeO3", "space_group": "P2_1/m", "property": "orbital make-up of the electronic states", "method": {"name": "r²SCAN+U (U = 2.5 eV on Fe), with Löwdin's projections of the states", "program": "our DFT code", "known_error": "In our tests on eleven compounds of Cr to Ni, VASP's U, which acts on other orbitals than our DFT code's, gave the d states 1 to 9 points more of the valence edge, in one made the lowest empty state another band's, and moved the d states' centre up by up to 0.4 eV and the anion's p down by up to 0.6 in the five where those were compared, while another choice of orbitals often changes a share by 10 to 60% of itself."}, "notes": ["Our DFT code projects the states on free atoms' orbitals, made orthogonal by Löwdin's method, and our own script averages over energy, so counts and shares are approximate.", "A shell's centre is the mean energy of the middle 80% of its filled states, over all its element's atoms, and its marks are the means around their 10% and 90% points. Its count includes its share of the bonds, so a formally empty shell has one too.", "What a shell has below the lowest energy that is counted, as in the 2s bands of N, O and F, is left out, so its count can be short.", "r²SCAN puts Gd's filled 4f states about 3 eV too high, and its empty ones too low.", "Energies are from the valence-band top, and states are counted down to −12 eV, or −17 for Rb 4p. A shell may have gaps between its marks, so its centre is a mean and needn't be a level. Weight in a distant band can pull a mark far out, and the centre too.", "The U lowers the filled states of the shell that it acts on and raises the empty ones, so these figures depend on its size.", "The shares of the highest filled and the lowest empty state are means over any states that are degenerate with them. Those within 0.3 eV can differ, since a flatter band nearby can outweigh that state.", "The rest of the states lies in shells that aren't named, such as most elements' outer s, or in no orbital, as between the atoms. At the lowest empty state it is so large that the named shells are a poor description. Most metals' empty p shells aren't projected on, so their neighbours' counts and shares take in part of that weight.", "The d shell of Gd is wide enough to take in part of the neighbours' states, so its weight in the filled states can be too high.", "These states are calculated without spin–orbit coupling, which would split Gd 4f and Rb 4p.", "The remaining notes are on the crystal's structure and ground state.", "In our tests on oxides, the gap in r²SCAN with a U missed measured ones by 0.5 eV on average, and was about as often too wide as too narrow.", "r²SCAN+U can choose the wrong magnetic order, or give one to a crystal that really has none.", "With a U, an order of the d orbitals can distort a crystal far more than it really does."], "caution": "The crystal's structure or ground state is in some doubt; see the notes after the results.", "values": {"filled_shells": {"Rb 4p": {"electrons_per_atom": 6.0, "centre_eV": -11.4, "lower_mark_eV": -11.7, "upper_mark_eV": -11.2}, "Gd 5d": {"electrons_per_atom": 1.3, "centre_eV": -3.78, "lower_mark_eV": -5.5, "upper_mark_eV": -2.1}, "Gd 4f": {"electrons_per_atom": 7.1, "centre_eV": -3.71, "lower_mark_eV": -4.0, "upper_mark_eV": -3.0}, "Fe 3d": {"electrons_per_atom": 6.2, "centre_eV": -4.04, "lower_mark_eV": -5.9, "upper_mark_eV": -0.7}, "O 2p": {"electrons_per_atom": 5.1, "centre_eV": -3.3, "lower_mark_eV": -5.3, "upper_mark_eV": -1.6}}, "shares_within_0.3_eV_of_the_valence_band_top_percent": {"Fe 3d": 68, "O 2p": 25, "Gd 5d": 3, "Gd 4f": 2, "the rest": 2}, "shares_within_0.3_eV_of_the_conduction_band_bottom_percent": {"Fe 3d": 56, "Gd 5d": 22, "O 2p": 8, "Gd 4f": 3, "the rest": 11}, "shares_of_the_highest_filled_state_percent": {"Fe 3d": 65, "O 2p": 30, "Gd 4f": 3, "the rest": 1}, "shares_of_the_lowest_empty_state_percent": {"Fe 3d": 14, "Gd 5d": 2, "O 2p": 2, "the rest": 82}}, "structure": {"cell": {"a": 3.578, "b": 9.343, "c": 6.636, "beta": 105.52}, "sites": [["Rb", "2e", 0.2565, 0.25, 0.5174], ["Gd", "2a", 0, 0, 0], ["Fe", "2e", 0.5301, 0.25, 0.0536], ["O", "2e", 0.9434, 0.25, 0.8978], ["O", "4f", 0.3981, 0.569, 0.7919]], "relaxed_in": "r²SCAN+U (U = 2.5 eV on Fe)", "starting_structure": "a calculated one from the Open Quantum Materials Database"}, "ground_state": {"method": "r²SCAN+U", "program": "our DFT code", "energy_above_hull_meV_per_atom": 186, "magnetic_order": "antiferromagnetic", "kind_of_order_is_decided_in_this_method": false}, "notes_on_the_results": {"notes": ["The highest energy at which Rb 4p holds most of the states is −10.99 eV, and the next band begins 4.80 eV above that.", "The remaining notes are on the crystal's structure and ground state.", "The crystal's structure is within 0.1 Å of space group Cmcm.", "The crystal's relaxation began in space group Cmcm with 12 atoms in the primitive cell, and didn't keep that symmetry.", "Started from a learned potential's guess instead, DFT relaxes the crystal into another form, with space group Cmcm and 18.02 Å³ per atom, which is 50 meV per atom lower, and which the energy above the hull doesn't count.", "The lowest calculated mixture of competing phases rests on the fitted energy of Fe, with which that metal's compounds are usually off by 0.1 eV for each of its atoms, and seldom by over 0.3. Alloys and other metal-rich compounds of Fe are left out in r²SCAN+U, and one of them might lower the mixture.", "The electrons with a U may settle in several states, and this is the lowest that a search found in this cell."]}, "run_times": {"this_property": ["Our DFT code, r²SCAN+U single point with density of states (24 atoms, 48 k-points, 432-point k-mesh for the density of states, spin-polarised): 4.5 min on 16 vCPUs (Intel Xeon)."]}}